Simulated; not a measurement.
{"formula": "C6H4Cl3N", "space_group": "P2_1", "property": "spin–orbit splittings at the band edges", "method": {"name": "r²SCAN with spin–orbit coupling", "program": "dft", "known_error": "In our tests on 11 semiconductors with no atom heavier than tellurium, r²SCAN's split-off energies were typically 5% under the measured ones (in Carrier and Wei, arXiv:cond-mat/0403409), while its gaps are usually too narrow, and its spin splittings have had only one test against measurement (Sakano et al., arXiv:1205.3005)."}, "notes": ["The bands, and so the gap, were made self-consistent with spin–orbit coupling, with no atom moved.", "Coordinates of k are in the reciprocal axes of the conventional cell.", "The remaining notes are on the crystal's structure and ground state.", "In a crystal of molecules, the gap in r²SCAN+rVV10 was typically 35 to 45% narrower than by G₀W₀ in our tests."], "values": {"r²SCAN_gap_without_the_coupling_eV": 3.34, "r²SCAN_gap_with_the_coupling_eV": 3.34, "valence_top_at": "zone-boundary point k = (0.5, 0, −0.5)", "conduction_bottom_at": "zone-boundary point k = (0.5, 0.5, 0)", "valence_spin_splitting_meV": 0, "valence_spin_splitting_coefficient_α_eV_Å": "under 0.05", "conduction_spin_splitting_meV": 0}, "structure": {"cell": {"a": 13.029, "b": 3.741, "c": 15.671, "beta": 111.34}, "sites": [["C", "2a", 0.1096, 0, 0.4194], ["C", "2a", 0.1352, 0.9508, 0.5126], ["C", "2a", 0.1467, 0.7455, 0.0163], ["C", "2a", 0.1782, 0.8035, 0.1098], ["C", "2a", 0.1839, 0.1589, 0.3864], ["C", "2a", 0.2187, 0.8398, 0.9733], ["C", "2a", 0.2367, 0.0675, 0.5726], ["C", "2a", 0.2799, 0.9517, 0.16], ["C", "2a", 0.2848, 0.2693, 0.4484], ["C", "2a", 0.3151, 0.234, 0.5437], ["C", "2a", 0.3221, 0.996, 0.02], ["C", "2a", 0.3495, 0.0442, 0.1145], ["H", "2a", 0.0681, 0.6254, 0.977], ["H", "2a", 0.0785, 0.8214, 0.5387], ["H", "2a", 0.1638, 0.1961, 0.3137], ["H", "2a", 0.3052, 0.9947, 0.2331], ["H", "2a", 0.3568, 0.1205, 0.9083], ["H", "2a", 0.4206, 0.3807, 0.6694], ["H", "2a", 0.452, 0.2662, 0.0073], ["H", "2a", 0.4557, 0.5267, 0.5815], ["N", "2a", 0.3938, 0.0793, 0.9764], ["N", "2a", 0.4159, 0.3395, 0.6044], ["Cl", "2a", 0.0166, 0.3547, 0.6571], ["Cl", "2a", 0.0888, 0.6853, 0.1644], ["Cl", "2a", 0.1802, 0.7574, 0.8572], ["Cl", "2a", 0.2693, 0.0006, 0.6891], ["Cl", "2a", 0.3798, 0.4576, 0.4075], ["Cl", "2a", 0.4778, 0.2242, 0.1772]], "relaxed_in": "r²SCAN+rVV10", "starting_structure": "a measured one from the Crystallography Open Database"}, "ground_state": {"method": "r²SCAN+rVV10", "program": "dft", "energy_above_hull_meV_per_atom": 221, "magnetic_order": "none"}, "notes_on_the_results": {"notes": ["Without the coupling, neither edge is a threefold level that lies clear of the other bands, so no split-off energy is given.", "Spins at the valence edge: the band's two branches lie within 1 meV of each other. Near the zone-boundary point k = (0.5, 0, −0.5) they have no splitting that is linear in k, or one with a coefficient under 0.05 eV Å. The fit gives about 0.006, which is too small to be resolved here.", "Spins at the conduction edge: the band's two branches lie within 1 meV of each other. At the zone-boundary point k = (0.5, 0.5, 0) the level is fourfold, or nearly, so no one linear coefficient describes it."]}, "run_times": {"this_property": ["r²SCAN single point, 2 runs (56 atoms): 15 s (18 k-points) and 19 s (60 k-points) on 16 vCPUs.", "r²SCAN single point with band energies, 3 runs (56 atoms, 18 k-points): from 17 s (bands at 33 k-points) to 49 s (bands at 48 k-points) on 16 vCPUs, summing to 84 s.", "r²SCAN+SOC single point with band energies (56 atoms, 18 k-points, with a search for the band edges over many further k-points): 2.2 min on 16 vCPUs (AMD EPYC).", "Together these used 67 vCPU-minutes."]}}